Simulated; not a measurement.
{"formula": "K2Mg3Cl8", "space_group": "C2/m", "property": "relaxed structure and formation energy", "method": {"name": "r²SCAN+rVV10", "program": "dft"}, "notes": ["A learned potential took the relaxation's first steps, and DFT finished it. No distortion of lower symmetry was looked for, except any that an order of spins or orbitals brings, so the crystal may be unstable against one.", "The hull is built from a list of measured and predicted phases of these elements, in the same method. Most of those were relaxed by a learned potential and then loosely by DFT, which in a few left the potential's cell as it was.", "A label such as Mg1 counts that element's sites, in the structure's order.", "The formation energy is relative to bcc K, hcp Mg and Cl₂ molecules.", "Our list of phases has no other structure of this formula, so none was compared.", "The gap of a halide in r²SCAN+rVV10 is typically 25 to 35% too narrow, by our tests."], "values": {"formation_energy_eV_per_atom": -2.254, "energy_above_hull_meV_per_atom": 23, "cohesive_energy_eV_per_atom": 3.62, "band_gap_eV": 5.72, "gap_is_direct": false, "least_direct_gap_eV": 5.81, "density_g_per_cm3": 2.14, "volume_Å3_per_atom": 26.01, "magnetic_order": "none", "dimensions_of_bonding": 3, "is_polar": false, "nearest_neighbours_Å": {"Mg–Cl": 2.46, "K–Cl": 3.03}, "neighbours": {"K": "6 Cl at 3.03 to 3.14 Å [KCl₆ trigonal prism]", "Mg1": "6 Cl (4 at 2.48 and 2 at 2.53 Å) [MgCl₆ octahedron, angles 85 to 95°]", "Mg2": "6 Cl (2 at 2.46, 2 at 2.49 and 2 at 2.62 Å) [MgCl₆ octahedron, angles 83 to 97°]", "Cl1": "3 Mg (1 at 2.53 and 2 at 2.62 Å) and 1 K at 3.10 Å", "Cl2": "2 Mg at 2.46 Å (93° apart) and 1 K at 3.03 Å", "Cl3": "2 Mg at 2.48 and 2.49 Å (98° apart) and 2 K at 3.04 and 3.14 Å"}, "shortest_distances_of_other_pairs_Å": {"Mg–Mg": 3.56}, "lowest_mixture_of_other_formulas": [{"formula": "KMgCl3", "space_group": "Pnma", "share_of_atoms": 0.769, "formation_energy_eV_per_atom": -2.292, "structure_is_from": "Alexandria"}, {"formula": "MgCl2", "space_group": "R-3m", "share_of_atoms": 0.231, "formation_energy_eV_per_atom": -2.229, "structure_is_from": "the Materials Project"}], "energy_above_that_mixture_meV_per_atom": 23}, "structure": {"cell": {"a": 14.832, "b": 7.453, "c": 6.423, "beta": 107.76}, "sites": [["K", "4i", 0.2633, 0, 0.8323], ["Mg", "2a", 0, 0, 0], ["Mg", "4h", 0, 0.2611, 0.5], ["Cl", "4i", 0.0972, 0, 0.3998], ["Cl", "4i", 0.3939, 0, 0.5506], ["Cl", "8j", 0.0963, 0.2321, 0.8908]], "relaxed_in": "r²SCAN+rVV10", "before_relaxation": {"source": "a calculated one from the Open Quantum Materials Database", "space_group": "C2/m", "cell": {"a": 14.955, "b": 7.546, "c": 6.486, "beta": 107.92}, "sites": [["K", "4i", 0.2662, 0, 0.832], ["Mg", "2a", 0, 0, 0], ["Mg", "4h", 0, 0.2607, 0.5], ["Cl", "4i", 0.0969, 0, 0.3992], ["Cl", "4i", 0.395, 0, 0.5475], ["Cl", "8j", 0.0964, 0.2288, 0.8891]]}}, "notes_on_the_results": {"notes": ["Through its 6 Cl, each Mg shares edges with 4 Mg. That count leaves out K.", "The relaxed crystal is itself among the listed phases, one from OQMD.", "No moments survive from a start with parallel spins.", "The band gap is indirect, from a point near k = (0.2, 0.5, −0.32) to Γ. The least direct gap lies at Γ. Here k is in the reciprocal axes of the conventional cell."], "on_the_method": {"known_error": "On compounds with a large volume per atom in our tests, it missed measured formation enthalpies by 0.06 eV per atom and volumes by 1.7% on average. Its competing phases and elements may have used any of our builds. Put on one zero, their energies agreed within 0.13 meV per atom in nine of ten, but about one magnetic run in fifty ended in another state."}}, "run_times": {"relaxation_and_ground_state": ["The learned potential PET-MAD, first guess at the structure, which DFT may not use (13 atoms): 11 s on 4 vCPUs (AMD EPYC).", "r²SCAN+rVV10 single point (13 atoms, 30 k-points, spin-polarised): 16 s on 4 vCPUs (AMD EPYC).", "r²SCAN+rVV10 single point (13 atoms, 120 k-points): 6 s on 16 vCPUs (AMD EPYC).", "r²SCAN+rVV10 relaxation (13 atoms, 30 k-points, 5 steps): 8 s on 16 vCPUs (AMD EPYC).", "r²SCAN+rVV10 single point with band energies, 2 runs (13 atoms, 30 k-points): 5 s (bands at 35 k-points) and 6 s (bands at 68 k-points) on 16 vCPUs (AMD EPYC).", "r²SCAN+rVV10 single point with band energies (13 atoms, 30 k-points, bands at 15 k-points): 12 s on 4 vCPUs (AMD EPYC).", "Together these used 9.3 vCPU-minutes."]}}